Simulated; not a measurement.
{"step": "MoI3* → MoI2* + I*", "face": "tetragonal MoSi₂(112)", "about": "Part of a network of reactions for the thermal atomic layer deposition of MoSi2 on itself. The slab was cut from the crystal at rev-vdW-DF2's lattice (a = 3.215, c = 7.867 Å), and is 8.3 Å thick, with its lowest 57% of atoms held and Si outermost. In rev-vdW-DF2 it had the lowest surface energy of 19 endings of 9 low-index faces that aren't polar, each in its smallest cell, at chemical potentials midway between those of the film's equilibria with its two neighbouring solids. In rev-vdW-DF2's tests of this slab with Cl, CO and an adatom, a finer k-mesh than the energies' moved an energy of adsorption by up to 0.02 eV (1.8%), a wider cell (where the site was the same) by 0.03 eV (2.3%), and more held layers by 0.09 eV (7.4%), where the percentages are of those energies' mean size. Its outer atoms shift off their symmetric places, in patterns that lie within 0.02 eV a cell of one another. The film is taken to be this form of the crystal, though it may grow in another, or be amorphous.", "method": "Plane-wave PAW DFT in our DFT code. rev-vdW-DF2 made the structures and vibrations, from starts that learned potentials proposed, and r²SCAN+rVV10, optB88-vdW and RPBE are single points on those structures. optB88-vdW is close kin to rev-vdW-DF2, so their agreement shows little, and RPBE has no dispersion, so it binds large fragments too weakly. A star marks what is adsorbed. Each fragment is alone in its cell on a clean face, where a film that grows is crowded and rough. Energies are electronic, with no zero-point energy unless they say so. The slab is Mo24Si60, with its lowest 48 atoms held, in a cell of 1.24 nm² by 25 Å, with a dipole correction. Its k-mesh is 2×2 shifted for structures and 3×3 for energies, which are extrapolated from a Gaussian smearing of 0.2 eV. Each energy had a search for lower electronic states. rev-vdW-DF2's also tested for a magnet, and the other methods have spin only where it found one. Wavenumbers are with the slab held still, so by the reduced mass the stretch of a bond to one of its atoms is too low, by up to about half where that atom is much the lighter. Reactants and products are each at their lowest found, and apart, from runs that aren't among those timed here. Atoms count as bonded within 1.22 times the sum of their covalent radii plus 0.1 Å, and hollows of different stacking aren't told apart.", "search": "The learned potential PET-MAD began 18 scans and 40 guesses with the bonds half made, and refined the lowest, which it also tried at 24 other places. Another learned potential climbed from 32 copies of the lowest tops. DFT tried 1 of the lowest paths, and a lower one may exist. Moves between sites and conformers are taken to be faster than the step. One calculator jumped between all these structures, which is the likely cause of any warning on its trajectory's energy.", "known_errors": ["Against 15 barriers of small molecules on Ru, Rh, Ir and NiAl, derived from measurements (three are those of functionals that match molecular beams, one of them RPBE), the mean absolute error was 0.41 eV (46% of the mean size) in rev-vdW-DF2, 0.50 (55%) in r²SCAN+rVV10, 0.35 (39%) in optB88-vdW and 0.16 (18%) in RPBE. On average rev-vdW-DF2 put the 7 from the gas 0.56 eV (77%) too low, the 5 splittings on the surface 0.29 eV (31%) too low and the 3 recombinations 0.28 eV (22%) too high. In rev-vdW-DF2, 29 differences between them of over 0.2 eV (0.87 on average) were 58% off, and 86% had the right sign. So rev-vdW-DF2 missed our pass mark (0.2 eV and 25%, with differences under 50% off and 85% right in sign). RPBE met it. Trends between faces are barely tested. No measured case had a halogen, a precursor or a large ligand, or was on Mo or a silicide.", "In all 26 whole reactions that were checked against tabulated enthalpies (of metal halides, carbonyls and RuO₄), all four methods put the way from the gaseous precursor to the film too far uphill, by a mean 1.6 to 1.9 eV a molecule (47% to 57% of the mean size). Their spread doesn't show this error, and how it's shared among the steps is unknown.", "A random 162 steps were searched again on PET-MAD alone, about three times as hard and from another seed. In rev-vdW-DF2 its top was over 0.1 eV lower (about 14% of a typical barrier) in 24, and that much higher in 11. Only 10 of the lower ones were converged saddles that lead to the products, and those were at most 0.5 eV lower.", "As a test of the program alone, VASP made r²SCAN+rVV10 single points on the same structures for 1099 steps of smaller fragments without spin. Its barriers differed from our DFT code's by a mean 0.004 eV (0.6% of their mean size), and by at most 0.03."], "outcome": "The top is a saddle that was converged on DFT's forces, with a negative curvature along its mode. DFT relaxations from its two sides gave the structures before and after it. Those could stop at 0.05 eV/Å, so either may be a shelf and no true minimum.", "top_above_the_reactants_eV": {"rev-vdW-DF2": 0.01, "r²SCAN+rVV10": 0.0, "optB88-vdW": 0.0, "RPBE": -0.03, "range": "0.04 eV, of values near zero (0.01 eV without RPBE)"}, "reaction_energy_eV": {"rev-vdW-DF2": -0.24, "r²SCAN+rVV10": -0.33, "optB88-vdW": -0.26, "RPBE": -0.44, "range": "0.20 eV, 63% of their mean size (0.09 eV without RPBE)", "signs": "agree"}, "rates": {"about": "By transition-state theory, at kT/h over the highest in free energy of the top and the two sides, with no tunnelling, diffusion or count of equivalent paths. Where two fragments meet, a constant is per site, and is to be multiplied by both coverages. The adsorbate's atoms vibrate harmonically on a rigid slab, with imaginary modes and those under 50 cm⁻¹ raised to that, which understates the entropy of what is loosely bound.", "°C": [200, 300, 400], "forward": {"rev-vdW-DF2_zero_point_change_to_the_top_eV": 0.0, "rev-vdW-DF2_prefactor_over_the_top_at_300_°C_per_s": "1.4e+12", "log10_rate_constant_per_s": {"rev-vdW-DF2": [12.0, 12.1, 12.1], "r²SCAN+rVV10": [12.1, 12.2, 12.2], "optB88-vdW": [12.1, 12.1, 12.1], "RPBE": [12.5, 12.4, 12.4], "range": [0.5, 0.3, 0.3], "range_without_RPBE": [0.1, 0.1, 0.1]}}, "backward": {"rev-vdW-DF2_zero_point_change_to_the_top_eV": -0.01, "rev-vdW-DF2_prefactor_over_the_top_at_300_°C_per_s": "1.4e+12", "log10_rate_constant_per_s": {"rev-vdW-DF2": [9.5, 10.0, 10.3], "r²SCAN+rVV10": [8.6, 9.3, 9.7], "optB88-vdW": [9.4, 9.9, 10.2], "RPBE": [7.8, 8.6, 9.1], "range": [1.7, 1.4, 1.2], "range_without_RPBE": [0.9, 0.7, 0.6]}}}, "in_rev-vdW-DF2": {"apart": {"MoI3*": "Mo to 2 Mo and 5 Si; I to 1 Si (×2); I to 2 Si", "MoI2*": "Mo to 2 Mo and 5 Si; I to 1 Si (×2)", "I*": "I to 1 Si"}, "along_the_path": {"before": {"eV_against_the_top_on_the_structures_mesh": 0.0, "parting_Mo1–I2_Å": 3.11, "bonded": "Mo to 2 Mo and 5 Si; I to 2 Si; I to 1 Si (×2)"}, "top": {"eV_against_the_top_on_the_structures_mesh": 0.0, "parting_Mo1–I2_Å": 3.39, "bonded": "Mo to 2 Mo and 5 Si; I to 1 Si (×3)"}, "after": {"eV_against_the_top_on_the_structures_mesh": -0.16, "parting_Mo1–I2_Å": 4.75, "bonded": "Mo to 2 Mo and 5 Si; I to 1 Si (×3)"}}, "at_the_top": {"bonds_to_the_slab_Å": {"Mo1–Si(s)": [2.5, 2.5, 2.53, 2.53, 2.58], "Mo1–Mo(s)": [3.19, 3.27], "I2–Si(s)": [2.68], "I3–Si(s)": [2.61], "I4–Si(s)": [2.63]}, "own_bonds_Å": {"Mo1–I2": 3.39, "Mo1–I3": 2.95, "Mo1–I4": 2.93}, "bader_charge_e": -0.81, "bader_charges_e": {"Mo1": 0.33, "I2": -0.37, "I3": -0.38, "I4": -0.39}, "work_function_eV": {"clean": 4.58, "with_it": 4.91}, "d_band_centre_of_the_bonded_atoms_when_clean_eV": -0.28, "largest_move_of_a_slab_atom_Å": 0.51, "wavenumbers_cm-1": "20i 27 35 46 59 70 107 111 116 179 193 232", "structure_Å": "Mo1 0.00 0.00 0.78; I2 2.68 1.15 2.52; I3 0.54 -2.20 2.68; I4 -1.97 1.02 2.70; Si(s) -0.05 0.03 -1.75; Mo(s) 2.39 -0.74 -1.19; Mo(s) -0.84 2.48 -1.16; Si(s) 1.47 1.61 -0.44; Si(s) -1.64 -1.58 -0.44; Si(s) 0.77 -2.27 0.08; Si(s) -2.30 0.80 0.10; Si(s) 3.81 1.11 0.09"}}, "run_times": ["a search for a fragment's poses with the learned potential PET-MAD (88 atoms): 479 s on 16 vCPUs (AMD EPYC).", "a search for a step's saddles with the learned potential PET-MAD (88 atoms): 921 s on 16 vCPUs (AMD EPYC).", "rev-vdW-DF2 search for a saddle and its ends in our DFT code, with the learned potential PET-MAD choosing the steps (88 atoms): 383 s on 16 vCPUs (AMD EPYC).", "rev-vdW-DF2 relaxation of a slab in our DFT code (84 atoms): 23 s on 16 vCPUs (AMD EPYC).", "rev-vdW-DF2 single point on a slab in our DFT code, with a search for lower electronic states, 3 runs (84 to 88 atoms): 16 to 248 s each on 16 vCPUs (AMD EPYC).", "r²SCAN+rVV10 single point on a slab in our DFT code, with a search for lower electronic states, 2 runs (84 to 88 atoms): 92 to 172 s each on 16 vCPUs (AMD EPYC).", "optB88-vdW single point on a slab in our DFT code, with a search for lower electronic states, 2 runs (84 to 88 atoms): 29 to 59 s each on 16 vCPUs (AMD EPYC).", "RPBE single point on a slab in our DFT code, with a search for lower electronic states, 2 runs (84 to 88 atoms): 41 to 43 s each on 16 vCPUs (AMD EPYC).", "searches for saddles and their ends with a learned potential, and not DFT (88 atoms): 20 s on one shared H100.", "rev-vdW-DF2 force constants of an adsorbate by finite differences in our DFT code (88 atoms): 332 s on 16 vCPUs (AMD EPYC)."]}